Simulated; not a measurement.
{"formula": "Ca3Mn3N5", "space_group": "P-1", "property": "magnetic ground state among collinear orders", "method": {"name": "r²SCAN", "program": "dft", "known_error": "On insulators without a U in our tests, it told rightly whether a magnet has a net moment or is an antiferromagnet in 124 of 135, missed measured ordered moments by 0.4 μB on average, and gave an order to 9 of 22 that really have none. Its competing phases and elements may have used any of our builds. Put on one zero, their energies agreed within 0.13 meV per atom in nine of ten, but about one magnetic run in fifty ended in another state."}, "notes": ["The moments are spins alone, and a site's is that within a sphere whose radius is about 0.4 of its atom's shortest bond.", "A label such as Mn1 counts that element's sites, in the structure's order."], "caution": "Some of these results are doubtful; see the notes after them.", "values": {"magnetic_order": "antiferromagnetic", "kind_of_order_is_decided_in_this_method": true, "net_moment_μB_per_formula_unit": 0.0, "site_moments_μB": {"Mn1": [2.65, -2.65], "Mn2": [3.27, -3.27], "Mn3": [1.56, -1.56], "N5": [0.06, -0.06]}, "list_of_orders": [{"order": "the ground state's order (spins opposed in all of the Mn3–Mn3 pairs at 2.46 Å, all of the Mn1–Mn1 pairs at 2.52 Å, all of the Mn2–Mn3 pairs at 3.18 Å, none of the Mn1–Mn3 pairs at 3.37 Å, all of the Mn1–Mn2 pairs at 3.39 Å, all of the Mn2–Mn3 pairs at 3.70 Å and none of the Mn1–Mn2 pairs at 3.99 Å)", "energy_meV_per_magnetic_atom": -348}, {"order": "spins opposed in all of the Mn3–Mn3 pairs at 2.46 Å, all of the Mn1–Mn1 pairs at 2.52 Å, all of the Mn2–Mn3 pairs at 3.18 Å, none of the Mn1–Mn3 pairs at 3.37 Å, none of the Mn1–Mn2 pairs at 3.39 Å, all of the Mn2–Mn3 pairs at 3.70 Å and all of the Mn1–Mn2 pairs at 3.99 Å", "energy_meV_per_magnetic_atom": -339}, {"order": "spins opposed in all of the Mn3–Mn3 pairs at 2.46 Å, all of the Mn1–Mn1 pairs at 2.52 Å, none of the Mn2–Mn3 pairs at 3.18 Å, none of the Mn1–Mn3 pairs at 3.37 Å, none of the Mn1–Mn2 pairs at 3.39 Å, all of the Mn2–Mn3 pairs at 3.70 Å and all of the Mn1–Mn2 pairs at 3.99 Å", "energy_meV_per_magnetic_atom": -328}, {"order": "parallel spins", "energy_meV_per_magnetic_atom": 0}]}, "structure": {"cell": {"a": 5.728, "b": 6.801, "c": 8.321, "alpha": 106.86, "beta": 106.35, "gamma": 93.78}, "sites": [["Ca", "2i", 0.1458, 0.1792, 0.2001], ["Ca", "2i", 0.1652, 0.3735, 0.8798], ["Ca", "2i", 0.3046, 0.906, 0.5934], ["Mn", "2i", 0.2042, 0.452, 0.5691], ["Mn", "2i", 0.3839, 0.6374, 0.2782], ["Mn", "2i", 0.4021, 0.8206, 0.9699], ["N", "2i", 0.1085, 0.5529, 0.3729], ["N", "2i", 0.2789, 0.0279, 0.8917], ["N", "2i", 0.2084, 0.7251, 0.0734], ["N", "2i", 0.337, 0.2018, 0.5029], ["N", "2i", 0.4489, 0.6075, 0.7991]], "relaxed_in": "r²SCAN", "starting_structure": "a calculated one from the Alexandria database"}, "ground_state": {"method": "r²SCAN", "program": "dft", "energy_above_hull_meV_per_atom": 47}, "notes_on_the_results": {"notes": ["By their coarse meshes of k-points, the list's energies can be several meV off.", "The crystal's relaxation moved far from the starting structure.", "Spins are opposed in all of the Mn3–Mn3 pairs at 2.46 Å and in all of the Mn1–Mn1 pairs at 2.52 Å. The pairs that N bridges at over 140° are Mn–N–Mn at 3.70 Å (151°), all opposed; and Mn–N–Mn at 3.99 Å (160°), all parallel.", "This is the lowest state found from 65 collinear starts. The list's distances and energies, per Mn, are from rougher runs with fewer k-points, on one structure close to the final one. With the two compared states relaxed and with the full k-points, this state lies 66 meV per Mn below the state that parallel spins led to. Some spins of a parallel start turned over by themselves, so there is no relaxed parallel state to compare with. The list leaves out further states, from −314 up.", "Calculated moments can open a gap as narrow as this crystal's in one that is really a metal, as r²SCAN's do in TaSe₂, though a real gap may also be wider."]}}